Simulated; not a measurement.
{"formula": "SrPd2GeP", "space_group": "I4mm", "property": "relaxed structure and formation energy", "method": {"name": "r²SCAN", "program": "dft", "known_error": "On compounds other than oxides and halides in our tests, it missed measured formation enthalpies by 0.06 eV per atom and volumes by 1.6% on average. Its competing phases and elements may have used any of our builds. Put on one zero, their energies agreed within 0.13 meV per atom in nine of ten, but about one magnetic run in fifty ended in another state."}, "notes": ["A learned potential took the relaxation's first steps, and DFT finished it. No distortion of lower symmetry was looked for, except any that an order of spins or orbitals brings, so the crystal may be unstable against one.", "The hull is built from a list of measured and predicted phases of these elements, in the same method. Most of those were relaxed by a learned potential and then loosely by DFT, which in a few left the potential's cell as it was.", "In our tests the cohesive energies of 22 transition metals missed by 0.4 eV per atom on average, and a compound carries its elements' errors in proportion.", "The states at the Fermi level are averaged over about 0.1 eV.", "Our list of phases has no other structure of this formula, so none was compared."], "values": {"formation_energy_eV_per_atom": -0.825, "energy_above_hull_meV_per_atom": 15, "cohesive_energy_eV_per_atom": 4.28, "band_gap_eV": 0.0, "states_at_fermi_level_per_eV_per_atom": 0.4, "unenhanced_sommerfeld_coefficient_mJ_per_K2_per_mol_of_atoms": 0.95, "density_g_per_cm3": 7.17, "volume_Å3_per_atom": 18.71, "magnetic_order": "none", "dimensions_of_bonding": 3, "is_polar": true, "nearest_neighbours_Å": {"Ge–P": 2.44, "Pd–P": 2.49, "Sr–Pd": 3.26}, "neighbours": {"Sr": "8 Pd (4 at 3.26 and 4 at 3.35 Å), 4 P at 3.29 Å and 4 Ge at 3.30 Å [1 more P at 3.77 Å]", "Pd": "2 P at 2.49 Å, 2 Ge at 2.54 Å, 4 Pd at 3.06 Å and 4 Sr (2 at 3.26 and 2 at 3.35 Å)", "Ge": "1 P at 2.44 Å, 4 Pd at 2.54 Å and 4 Sr at 3.30 Å", "P": "1 Ge at 2.44 Å, 4 Pd at 2.49 Å and 4 Sr at 3.29 Å"}, "lowest_mixture_of_other_formulas": [{"formula": "Sr5Pd6P6", "space_group": "Pmma", "share_of_atoms": 0.567, "formation_energy_eV_per_atom": -1.072, "structure_is_by_analogy": true}, {"formula": "PdGe", "space_group": "Pnma", "share_of_atoms": 0.267, "formation_energy_eV_per_atom": -0.418, "structure_is_from": "the Materials Project"}, {"formula": "SrPd2Ge2", "space_group": "I4/mmm", "share_of_atoms": 0.167, "formation_energy_eV_per_atom": -0.731, "structure_is_from": "the Materials Project"}], "energy_above_that_mixture_meV_per_atom": 15}, "structure": {"cell": {"a": 4.33, "c": 9.981}, "sites": [["Sr", "2a", 0, 0, 0], ["Pd", "4b", 0, 0.5, 0.2442], ["Ge", "2a", 0, 0, 0.3774], ["P", "2a", 0, 0, 0.6218]], "relaxed_in": "r²SCAN", "before_relaxation": {"source": "a calculated one from the Open Quantum Materials Database", "space_group": "I4mm", "cell": {"a": 4.374, "c": 10.033}, "sites": [["Sr", "2a", 0, 0, 0], ["Pd", "4b", 0, 0.5, 0.2449], ["Ge", "2a", 0, 0, 0.3777], ["P", "2a", 0, 0, 0.6234]]}}, "notes_on_the_results": {"notes": ["Through its 4 P, Sr shares edges with 4 Sr, and corners with 4 Sr (Sr–P–Sr 137°). That count leaves out Pd and Ge.", "The formation energy is relative to fcc Sr (ferromagnetic in r²SCAN, unlike the real metal; the moments lower that metal by about 8 meV per Sr atom), fcc Pd (ferromagnetic in r²SCAN, unlike the real metal; the moments lower that metal by about 10 meV per Pd atom), diamond Ge and black P (measured enthalpies usually start from red P or else from white P, which lies higher).", "No lower state came from starting with parallel spins."]}, "run_times": {"relaxation_and_ground_state": ["The learned potential PET-MAD, first guess at the structure, which DFT may not use (5 atoms): 19 s on 4 vCPUs (AMD EPYC).", "r²SCAN single point, 5 runs (5 atoms): from 6 s (128 k-points, spin-polarised) to 20 s (972 k-points) on 4 vCPUs, summing to 52 s.", "r²SCAN relaxation, 2 runs (5 atoms, 5 steps): 20 s (400 k-points) and 26 s (972 k-points) on 4 vCPUs (Intel Xeon).", "r²SCAN single point with band energies (5 atoms, 512 k-points, bands at 199 k-points): 18 s on 4 vCPUs (AMD EPYC).", "Together these used 9.0 vCPU-minutes."]}}